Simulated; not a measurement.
{"molecule": "ReO2H", "what": "How hydridodioxorhenium ionises, takes up an electron and breaks into ions, in the gas", "formula": "HO2Re", "about": "Each species is calculated as one molecule in vacuum, in its lowest form found. Molecules are chosen to fill series, and some have never been made.", "series": ["The ions of MO2H, in the gas", "The ions of ReO2X, in the gas", "The ions of ReOₙH, in the gas", "Ions by the loss of O from MO2H, in the gas", "Ions by the loss of O from ReO2X, in the gas", "Ions by the loss of O from ReOₙH, in the gas", "Ions by the loss of H from MO2H, in the gas", "Ions by the loss of X from ReO2X, in the gas", "Ions by the loss of H from ReOₙH, in the gas"], "method": {"program": "PySCF 2.15.1, with density fitting. Our own code converges most of its orbitals, by direct minimisation, moves the atoms, and does some of its sums in a faster order.", "structures": "Relaxed in ωB97X-D3(BJ) and def2-TZVP (def2-SVP on C and H past 12 atoms), with core potentials beyond Kr, and with diffuse s and p functions for an anion. Differences of its forces gave the harmonic vibrations. Hirshfeld's charges and spins rest on spherical, spin-restricted Hartree–Fock atoms in their ground configurations, with fractional fillings.", "search": "A neutral's shapes, conformers and spins were searched with the learned potential OrbMol-v2, and then with DFT. Each ion was relaxed in its likely spins, first in def2-SVP, from the neutral's structure, from forms that the potential proposed and, with up to 8 atoms, from stretched and bent ones. It's the lowest form that any start reached, even if its bonds changed. Other isomers weren't searched for, and may lie lower.", "energies": "Differences of single points on those structures, with all electrons and scalar relativity (X2C), in x2c-TZVPPall with diffuse s, p and d functions (on H, x2c-TZVPall with a diffuse s). Each electronic state is the lowest found in ωB97X-D3(BJ), and the other methods start from it. Open shells are unrestricted, and so is a singlet where that was found to lower it. The main method is ωB97M-V, whose VV10 term is added after convergence, and B2GP-PLYP is a double hybrid. Each species has the spin that is lowest in ωB97M-V, unless all three other functionals put another lower. PBE0, and r²SCAN more so, tend to spread a hole or an extra electron too widely, which makes such ions too stable. An anion counts only if it holds its electron, in ωB97M-V and at its own structure, since the energy of one that doesn't depends on the basis.", "CCSD(T)": "On BHandHLYP's determinant of the same state, in x2c-QZVPPall with diffuse s to f functions (on H, x2c-TZVPPall with diffuse s and p). The empty orbitals are cut to the natural ones with fillings over about 10⁻⁴, and MP2 adds the rest. The valence is correlated, with the outer core of groups 1 to 12 and the filled d shell of groups 13 and 14. It isn't extrapolated to a complete basis.", "shared_terms": "Every method's value includes the same spin–orbit shift, from two-component X2C with Boettger's screening, in a split-valence basis, with 30% exact and 70% non-collinear Slater exchange, whose spin part is scaled where a transition metal's spin would otherwise change. In tests that scaling itself lowered a state by up to 0.14 eV (2% of an ionisation energy), and which states had it isn't recorded. The shift can also miss much of a degenerate level's lowering, which matters most in small radicals of heavy metals. Adiabatic values and thresholds are for 0 K, with the same unscaled zero-point energies. Vertical ones have none. An affinity is positive where the anion lies below the neutral."}, "checks_against_measurements": ["On 24 measured vertical ionisation energies of transition metals' compounds (d⁰ and d¹⁰ halides and oxides, metallocenes and two carbonyls), ωB97M-V is off by a mean of 0.22 eV (2.3%), which passes the limit of 5% that was set beforehand, as do its trends. It had no case like this one, so this counts as unchecked.", "On 23 measured adiabatic ionisation energies of transition metals' compounds (small oxides, carbonyls, Cp compounds and three monofluorides), ωB97M-V is off by a mean of 0.22 eV (2.9%), which passes the limit of 5% that was set beforehand, as do its trends. It had no case like this one, so this counts as unchecked.", "On 36 measured adiabatic electron affinities of transition metals' compounds (mostly oxides and carbonyls, with only two halides), ωB97M-V is off by a mean of 0.20 eV (9.8%), which passes the limit of 12% that was set beforehand, as do its trends. It had no case like this one, so this counts as unchecked.", "On 14 measured vertical detachment energies (two thirds of them of metal halides' closed-shell anions), ωB97M-V is off by a mean of 0.13 eV (2.7%), but that is too few to judge. It gave no value for 1 more. Its mean signed error is -2.0%, and its largest is 0.22 eV. Its differences between related molecules are 17% off, and 5 of the 5 that are clearly not zero have the right sign. The other methods' mean errors are PBE0-D3(BJ) 11.1% on 14, r²SCAN-D4 15.0% on 14, B2GP-PLYP-D3(BJ) 5.4% on 14, CCSD(T) 1.2% on 14.", "On 16 measured thresholds of dissociative ionisation (of halomethanes, three hydrides and three carbonyls), ωB97M-V is off by a mean of 0.25 eV (2.1%), which passes the limit of 3% that was set beforehand, as do its trends. It had no case like this one, so this counts as unchecked.", "Vertical affinities and the other thresholds have no check of their own."], "check_of_the_search": "120 of these molecules, of up to 25 atoms, were drawn at random and calculated again from other starts, with twice the search. Of 63 main-group ones, 59 kept their ionisation energies and adiabatic affinity within 0.05 eV (about 0.5% of an ionisation energy), and in 1 a value changed by over 0.2 eV or only one search found the ion. Of 57 with a transition metal, 54 kept their ionisation energies and adiabatic affinity within 0.05 eV (about 0.5% of an ionisation energy), and in none a value changed by over 0.2 eV or only one search found the ion.", "check_in_a_second_code": "Psi4 1.11 repeated ωB97M-V's single points for 56 small molecules drawn at random, from its own first guess and with no search for the electronic state. Of 99 adiabatic ionisation energies and affinities, 88 agree within 0.02 eV (about 0.2% of an ionisation energy, or 1% of an affinity), and 9 differ by over 0.1 eV. In 8 of those Psi4's total energies are the higher, as they would be if it stopped in a higher state. The median difference is 0.3 meV. ", "doubts": ["Some of these results are doubtful; see the notes after them."], "ionisation": {"vertical_ionisation_energy": {"eV": {"ωB97M-V": 10.45, "PBE0-D3(BJ)": 10.4, "r²SCAN-D4": 10.26, "B2GP-PLYP-D3(BJ)": 11.22, "CCSD(T)": 10.26}, "agreement": "They agree on its sign, and span 0.96 eV (9% of ωB97M-V's).", "of_which_eV": {"spin–orbit": 0.03}}, "adiabatic_ionisation_energy": {"eV": {"ωB97M-V": 9.49, "PBE0-D3(BJ)": 9.4, "r²SCAN-D4": 9.26, "B2GP-PLYP-D3(BJ)": 9.1, "CCSD(T)": 9.29}, "agreement": "They agree on its sign, and span 0.39 eV (4% of ωB97M-V's).", "of_which_eV": {"zero-point": 0.05, "spin–orbit": 0.0}}, "the_ion's_relaxation_from_the_neutral's_structure_in_ωB97M-V_eV": -0.97, "the_orbital_that_is_emptied_in_ωB97M-V": {"percent_on": {"Re 5d": 57, "O 2p": 33, "beyond the free atoms' filled and partly filled shells": 5}, "rms_radius_Å": 1.4, "without_that_electron_it_is_a": "doublet"}}, "attachment": {"vertical_electron_affinity": {"eV": {"ωB97M-V": 2.51, "PBE0-D3(BJ)": 2.35, "r²SCAN-D4": 2.31, "B2GP-PLYP-D3(BJ)": 2.34, "CCSD(T)": 2.4}, "agreement": "They agree on its sign, and span 0.20 eV (8% of ωB97M-V's).", "of_which_eV": {"spin–orbit": 0.02}}, "adiabatic_electron_affinity": {"eV": {"ωB97M-V": 2.59, "PBE0-D3(BJ)": 2.42, "r²SCAN-D4": 2.39, "B2GP-PLYP-D3(BJ)": 2.46, "CCSD(T)": 2.52}, "agreement": "They agree on its sign, and span 0.20 eV (8% of ωB97M-V's).", "of_which_eV": {"zero-point": 0.01, "spin–orbit": 0.02}}, "anion's_vertical_detachment_energy": {"eV": {"ωB97M-V": 2.68, "PBE0-D3(BJ)": 2.5, "r²SCAN-D4": 2.44, "B2GP-PLYP-D3(BJ)": 2.47, "CCSD(T)": 2.53}, "agreement": "They agree on its sign, and span 0.24 eV (9% of ωB97M-V's).", "of_which_eV": {"spin–orbit": 0.05}}, "the_ion's_relaxation_from_the_neutral's_structure_in_ωB97M-V_eV": -0.07, "the_extra_electron's_orbital_in_the_relaxed_anion_in_ωB97M-V": {"percent_on": {"Re 5d": 67, "Re 6s": 28, "O 2p": 4}, "rms_radius_Å": 1.5, "without_that_electron_it_is_a": "triplet"}}, "breaking": {"a_threshold_is": "The least energy that an electron has to bring, for two parts at rest in their lowest forms. An ion can appear later than that, since no barrier or rate of breaking is calculated, and attachment happens only at the molecule's resonances, which aren't calculated either. A negative threshold means that the step gives out energy. To break a bond into neutrals or an ion pair, an electron usually has to excite the molecule first, which can take several eV more than the energy given. Only the breaks that are listed were calculated, and another, such as one within a ligand or the loss of H2 or HX, may need less.", "breaks": [{"parts": [{"species": "Re(O)H", "name": "hydridooxorhenium", "spins": {"Re(O)H": "triplet", "Re(O)H⁺": "doublet", "Re(O)H⁻": "quartet"}, "in_ωB97M-V_eV": {"adiabatic ionisation energy": 8.59, "adiabatic electron affinity": 1.35}}, {"species": "O", "name": "oxygen atom", "spins": {"O": "triplet", "O⁺": "quartet", "O⁻": "doublet"}, "in_ωB97M-V_eV": {"adiabatic ionisation energy": 13.79, "adiabatic electron affinity": 1.47}}], "thresholds": [{"bond dissociation energy at 0 K": "ReO2H → Re(O)H + O", "eV": {"ωB97M-V": 6.61, "PBE0-D3(BJ)": 6.73, "r²SCAN-D4": 7.08, "B2GP-PLYP-D3(BJ)": 6.9, "CCSD(T)": 6.77}, "agreement": "They agree on its sign, and span 0.47 eV (7% of ωB97M-V's).", "of_which_eV": {"zero-point": -0.1, "spin–orbit": -0.24}}, {"dissociative ionisation": "e⁻ + ReO2H → Re(O)H⁺ + O + 2 e⁻", "eV": {"ωB97M-V": 15.21, "PBE0-D3(BJ)": 15.31, "r²SCAN-D4": 15.71, "B2GP-PLYP-D3(BJ)": 15.32, "CCSD(T)": 15.25}, "agreement": "They agree on its sign, and span 0.50 eV (3% of ωB97M-V's).", "of_which_eV": {"zero-point": -0.08, "spin–orbit": -0.13}, "dissociation_energy_of_ReO2H⁺_into_these_in_ωB97M-V_eV": 5.72}, {"dissociative ionisation": "e⁻ + ReO2H → Re(O)H + O⁺ + 2 e⁻", "eV": {"ωB97M-V": 20.4, "PBE0-D3(BJ)": 20.56, "r²SCAN-D4": 20.77, "B2GP-PLYP-D3(BJ)": 20.55, "CCSD(T)": 20.27}, "agreement": "They agree on its sign, and span 0.50 eV (2% of ωB97M-V's).", "of_which_eV": {"zero-point": -0.1, "spin–orbit": -0.24}, "dissociation_energy_of_ReO2H⁺_into_these_in_ωB97M-V_eV": 10.91}, {"dissociative attachment": "e⁻ + ReO2H → Re(O)H⁻ + O", "eV": {"ωB97M-V": 5.27, "PBE0-D3(BJ)": 5.44, "r²SCAN-D4": 5.79, "B2GP-PLYP-D3(BJ)": 5.72, "CCSD(T)": 5.46}, "agreement": "They agree on its sign, and span 0.52 eV (10% of ωB97M-V's).", "of_which_eV": {"zero-point": -0.13, "spin–orbit": -0.1}, "dissociation_energy_of_ReO2H⁻_into_these_in_ωB97M-V_eV": 7.86}, {"dissociative attachment": "e⁻ + ReO2H → Re(O)H + O⁻", "eV": {"ωB97M-V": 5.15, "PBE0-D3(BJ)": 5.36, "r²SCAN-D4": 5.59, "B2GP-PLYP-D3(BJ)": 5.53, "CCSD(T)": 5.37}, "agreement": "They agree on its sign, and span 0.44 eV (9% of ωB97M-V's).", "of_which_eV": {"zero-point": -0.1, "spin–orbit": -0.24}, "dissociation_energy_of_ReO2H⁻_into_these_in_ωB97M-V_eV": 7.74}, {"ion pair": "e⁻ + ReO2H → Re(O)H⁺ + O⁻ + e⁻", "eV": {"ωB97M-V": 13.74, "PBE0-D3(BJ)": 13.95, "r²SCAN-D4": 14.22, "B2GP-PLYP-D3(BJ)": 13.94, "CCSD(T)": 13.86}, "agreement": "They agree on its sign, and span 0.48 eV (3% of ωB97M-V's).", "of_which_eV": {"zero-point": -0.08, "spin–orbit": -0.13}}]}, {"parts": [{"species": "ReO2", "name": "rhenium dioxide", "spins": {"ReO2": "quartet", "ReO2⁺": "triplet", "ReO2⁻": "triplet"}, "in_ωB97M-V_eV": {"adiabatic ionisation energy": 9.34, "adiabatic electron affinity": 2.61}}, {"species": "H", "name": "hydrogen atom", "spins": {"H": "doublet", "H⁺": "singlet", "H⁻": "singlet"}, "in_ωB97M-V_eV": {"adiabatic ionisation energy": 13.45, "adiabatic electron affinity": 0.76}}], "thresholds": [{"bond dissociation energy at 0 K": "ReO2H → ReO2 + H", "eV": {"ωB97M-V": 3.33, "PBE0-D3(BJ)": 3.21, "r²SCAN-D4": 3.29, "B2GP-PLYP-D3(BJ)": 3.26, "CCSD(T)": 3.26}, "agreement": "They agree on its sign, and span 0.12 eV (4% of ωB97M-V's).", "of_which_eV": {"zero-point": -0.19, "spin–orbit": 0.0}}, {"dissociative ionisation": "e⁻ + ReO2H → ReO2⁺ + H + 2 e⁻", "eV": {"ωB97M-V": 12.67, "PBE0-D3(BJ)": 12.51, "r²SCAN-D4": 12.46, "B2GP-PLYP-D3(BJ)": 12.22, "CCSD(T)": 12.44}, "agreement": "They agree on its sign, and span 0.45 eV (4% of ωB97M-V's).", "of_which_eV": {"zero-point": -0.17, "spin–orbit": -0.04}, "dissociation_energy_of_ReO2H⁺_into_these_in_ωB97M-V_eV": 3.18}, {"dissociative ionisation": "e⁻ + ReO2H → ReO2 + H⁺ + 2 e⁻", "eV": {"ωB97M-V": 16.78, "PBE0-D3(BJ)": 16.84, "r²SCAN-D4": 16.89, "B2GP-PLYP-D3(BJ)": 16.84, "CCSD(T)": 16.86}, "agreement": "They agree on its sign, and span 0.11 eV (1% of ωB97M-V's).", "of_which_eV": {"zero-point": -0.19, "spin–orbit": 0.0}, "dissociation_energy_of_ReO2H⁺_into_these_in_ωB97M-V_eV": 7.29}, {"dissociative attachment": "e⁻ + ReO2H → ReO2⁻ + H", "eV": {"ωB97M-V": 0.72, "PBE0-D3(BJ)": 0.85, "r²SCAN-D4": 1.01, "B2GP-PLYP-D3(BJ)": 0.82, "CCSD(T)": 0.79}, "agreement": "They agree on its sign, and span 0.29 eV (40% of ωB97M-V's).", "of_which_eV": {"zero-point": -0.2, "spin–orbit": -0.04}, "dissociation_energy_of_ReO2H⁻_into_these_in_ωB97M-V_eV": 3.31}, {"dissociative attachment": "e⁻ + ReO2H → ReO2 + H⁻", "eV": {"ωB97M-V": 2.57, "PBE0-D3(BJ)": 2.62, "r²SCAN-D4": 2.61, "B2GP-PLYP-D3(BJ)": 2.75, "CCSD(T)": 2.53}, "agreement": "They agree on its sign, and span 0.22 eV (9% of ωB97M-V's).", "of_which_eV": {"zero-point": -0.19, "spin–orbit": 0.0}, "dissociation_energy_of_ReO2H⁻_into_these_in_ωB97M-V_eV": 5.16}, {"ion pair": "e⁻ + ReO2H → ReO2⁺ + H⁻ + e⁻", "eV": {"ωB97M-V": 11.91, "PBE0-D3(BJ)": 11.92, "r²SCAN-D4": 11.78, "B2GP-PLYP-D3(BJ)": 11.71, "CCSD(T)": 11.72}, "agreement": "They agree on its sign, and span 0.21 eV (2% of ωB97M-V's).", "of_which_eV": {"zero-point": -0.17, "spin–orbit": -0.04}}]}], "notes": ["In ωB97M-V the lowest dissociative ionisation here is e⁻ + ReO2H → ReO2⁺ + H + 2 e⁻, at 12.67 eV. It's the lowest in the other methods too.", "In ωB97M-V the lowest dissociative attachment here is e⁻ + ReO2H → ReO2⁻ + H, at 0.72 eV. It's the lowest in the other methods too."]}, "structures": [{"species": "ReO2H", "spin": "triplet", "⟨S²⟩_in_ωB97M-V": 2.01, "spins_relaxed": ["singlet", "triplet"], "electronic_energies_of_other_low_spins_over_this_one_eV": {"singlet": {"ωB97M-V": 0.12, "PBE0-D3(BJ)": 0.17, "r²SCAN-D4": 0.08, "B2GP-PLYP-D3(BJ)": 0.11, "note": "This is a mixture of spins (⟨S²⟩ is 0.61 in ωB97M-V), so the pure singlet's gap may differ much."}}, "starts_relaxed": {"by the learned potential": 34, "by DFT": 10}, "in_ωB97X-D3(BJ)": {"parts": [{"part": "Re", "count": 1, "Hirshfeld_charge_e": 0.69, "Hirshfeld_spin": 1.83}, {"part": "O", "count": 2, "distances_Å": {"Re–O": 1.693}, "Hirshfeld_charge_e": -0.31, "Hirshfeld_spin": 0.07}, {"part": "H", "count": 1, "distances_Å": {"Re–H": 1.686}, "Hirshfeld_charge_e": -0.07, "Hirshfeld_spin": 0.02}], "angles_degrees": {"H–Re–O": [114], "O–Re–O": [128]}, "zero_point_energy_eV": 0.332, "harmonic_wavenumbers_cm⁻¹": "155 288 718 1020 1083 2094", "atoms_Å": "Re 0.000 0.000 0.000; O -0.163 0.933 -1.404; O -1.015 -0.031 1.355; H 1.581 -0.494 0.315"}}, {"species": "ReO2H⁺", "spin": "doublet", "⟨S²⟩_in_ωB97M-V": 0.75, "spins_relaxed": ["doublet", "quartet"], "starts_relaxed": {"by the learned potential": 24, "by DFT": 9}, "in_ωB97X-D3(BJ)": {"parts": [{"part": "Re", "count": 1, "Hirshfeld_charge_e": 1.15, "Hirshfeld_spin": 0.82}, {"part": "O", "count": 2, "distances_Å": {"Re–O": 1.65}, "Hirshfeld_charge_e": -0.1, "Hirshfeld_spin": 0.09}, {"part": "H", "count": 1, "distances_Å": {"Re–H": 1.651}, "Hirshfeld_charge_e": 0.05, "Hirshfeld_spin": 0.01}], "angles_degrees": {"H–Re–O": [102], "O–Re–O": [110]}, "zero_point_energy_eV": 0.379, "harmonic_wavenumbers_cm⁻¹": "369 541 736 1088 1163 2210", "atoms_Å": "Re 0.000 0.000 0.000; O 0.691 1.153 0.956; O 0.868 -1.400 0.083; H -1.362 -0.385 0.849"}}, {"species": "ReO2H⁻", "spin": "doublet", "⟨S²⟩_in_ωB97M-V": 0.75, "spins_relaxed": ["doublet", "quartet"], "starts_relaxed": {"by the learned potential": 24, "by DFT": 9}, "in_ωB97X-D3(BJ)": {"parts": [{"part": "Re", "count": 1, "Hirshfeld_charge_e": 0.06, "Hirshfeld_spin": 0.92}, {"part": "O", "count": 2, "distances_Å": {"Re–O": 1.721}, "Hirshfeld_charge_e": -0.46, "Hirshfeld_spin": 0.03}, {"part": "H", "count": 1, "distances_Å": {"Re–H": 1.707}, "Hirshfeld_charge_e": -0.15, "Hirshfeld_spin": 0.03}], "angles_degrees": {"H–Re–O": [115], "O–Re–O": [130]}, "zero_point_energy_eV": 0.319, "harmonic_wavenumbers_cm⁻¹": "258 269 695 949 1021 1962", "atoms_Å": "Re 0.000 0.000 0.000; O 0.615 1.566 0.362; O 0.815 -1.385 -0.614; H -1.670 -0.207 0.283"}}], "notes_on_the_results": {"doubts": ["The double hybrid lies 0.77 eV outside the other functionals' range for the vertical ionisation energy. Either side may be wrong, as where one determinant describes a species badly.", "The singlet of ReO2H lies too close to its triplet to be sure of its spin.", "The methods disagree on the spin of Re(O)H: the quintet is lower in PBE0-D3(BJ) and r²SCAN-D4, by up to 0.09 eV. The relaxed Re(O)H is taken as the triplet in every method.", "The methods disagree on the spin of Re(O)H⁺: the quartet is lower in PBE0-D3(BJ) and r²SCAN-D4, by up to 0.06 eV. The relaxed Re(O)H⁺ is taken as the doublet in every method.", "The singlet of ReO2⁺ lies too close to its triplet to be sure of its spin.", "In the reference determinant of CCSD(T), ReO2H⁺ at the neutral's structure is a mixture of spins (⟨S²⟩ is 1.09, against 0.75 for a pure doublet), which makes CCSD(T) and B2GP-PLYP-D3(BJ) less sure."]}, "run_times": ["search over shapes, conformers and spins, with the learned potential OrbMol-v2, 3 runs (3 to 4 atoms): 10 to 15 s each on 4 vCPUs (AMD EPYC, Intel Xeon).", "ωB97X-D3(BJ) relaxations of a neutral species, with its vibrations, and its single points in four functionals and with spin–orbit coupling, and its ions at that structure, its Hartree–Fock orbitals and its dipole in small fields, in PySCF, 5 runs (1 to 4 atoms): 6 to 672 s each on 4 vCPUs (AMD EPYC).", "CCSD(T) in a quadruple-zeta basis, in PySCF, 15 runs (3 to 4 atoms): 137 to 407 s each on 8 vCPUs (AMD EPYC, Intel Xeon).", "search over the ions' shapes, conformers and spins, with the learned potential OrbMol-v2, 3 runs (3 to 4 atoms): 18 to 38 s each on 4 vCPUs (AMD EPYC).", "ωB97X-D3(BJ) relaxations of a cation, with its vibrations, and its single points in four functionals and with spin–orbit coupling, in PySCF, 5 runs (1 to 4 atoms): 4 to 508 s each on 4 vCPUs (AMD EPYC, Intel Xeon).", "ωB97X-D3(BJ) relaxations of an anion, with its vibrations, and its single points in four functionals and with spin–orbit coupling, in PySCF, 5 runs (1 to 4 atoms): 4 to 606 s each on 4 vCPUs (AMD EPYC, Intel Xeon).", "CCSD(T) in a quadruple-zeta basis, in PySCF, 6 runs (1 atoms): 4 to 10 s each on 4 vCPUs (AMD EPYC)."]}